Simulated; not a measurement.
{"formula": "Ba2CaSi2O6", "space_group": "R-3m", "property": "surface energy and band edges", "of": {"face": "(1 0 -1 1)", "termination": "half a plane of Ca, with BaO2 at 1.25 Å beneath it as cut"}, "method": {"name": "r²SCAN on a slab", "program": "dft"}, "notes": ["The cut leaves half of one plane on each side, and a face that ends in a whole plane can have very different values.", "The cut breaks 10.8 Ba–O (2.95 Å) and 8.1 Ca–O (2.28 Å) bonds per nm², for the two new faces together.", "The slab is bare and stoichiometric. A learned potential (PET-OMat) chose its cut and starting positions, from which r²SCAN relaxed it, with its middle held.", "The remaining notes are on the crystal's structure and ground state.", "The gap in r²SCAN is typically 20 to 30% too narrow, by our tests."], "caution": "Some of these results are doubtful; see the notes after them.", "values": {"surface_energy_J_per_m2": null, "ionisation_energy_eV": null, "electron_affinity_eV": null}, "structure": {"cell": {"a": 5.89, "c": 18.088}, "sites": [["Ba", "6c", 0, 0, 0.2546], ["Ca", "3a", 0, 0, 0], ["Si", "6c", 0, 0, 0.4367], ["O", "18h", 0.15, 0.85, 0.5948]], "relaxed_in": "r²SCAN", "starting_structure": "a calculated one from the Alexandria database", "slab": {"atoms": 66, "thickness_A": 14.7, "surface_cell": {"a": 6.92, "b": 10.83, "gamma": 100.2}}}, "ground_state": {"method": "r²SCAN", "program": "dft", "energy_above_hull_meV_per_atom": 108, "magnetic_order": "none"}, "notes_on_the_results": {"notes": ["More than 3.5 Å below the face, neighbouring atoms move 1.1 Å against each other as the slab relaxes, so it may no longer be a piece of this crystal. So its figures are unreliable, and none is given as a value."], "on_the_method": {"known_error": "None applies, since it gives no value."}}, "run_times": {"this_property": ["The learned potential PET-OMat, first guess at the structure, which DFT may not use (11 atoms): 9 s on 4 vCPUs (AMD EPYC).", "The learned potential PET-OMat, screening and relaxations of candidate slabs, 3 runs (at most 128 atoms): from 60 s (1 face) to 13 min (13 faces) on 16 vCPUs (AMD EPYC), summing to 18 min.", "r²SCAN relaxation in a fixed cell, 6 runs (cell with vacuum): from 10 s (22 atoms, 49 k-points, 3 steps) to 6.1 min (66 atoms, 28 k-points, 10 steps) on 16 vCPUs, summing to 9.1 min.", "r²SCAN relaxation in a fixed cell (22 atoms, 9 k-points, cell with vacuum, 6 steps): 26 s on 4 vCPUs (Intel Xeon).", "r²SCAN single point, 8 runs: from 9 s (22 atoms, 100 k-points, cell with vacuum) to 83 s (66 atoms, 50 k-points, cell with vacuum) on 16 vCPUs, summing to 4.3 min.", "r²SCAN single point, 2 runs (22 atoms): 16 s (30 k-points) and 17 s (16 k-points, cell with vacuum) on 4 vCPUs (Intel Xeon).", "HSE06 single point with band energies (11 atoms, 25 k-points, bands at 2 k-points): 14 s on 16 vCPUs (Intel Xeon).", "r²SCAN single point with band energies, 2 runs (11 atoms, bands at 1 k-point): 5 s (25 k-points) and 5 s (50 k-points) on 4 vCPUs (Intel Xeon).", "HSE06 single point, 2 runs (cell with vacuum): 38 s (22 atoms, 16 k-points) and 4.1 min (44 atoms, 8 k-points) on 16 vCPUs (Intel Xeon).", "Together these used 9.7 vCPU-hours.", "These runs were for 3 cuts of its faces together."]}}